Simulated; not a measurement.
{"material": "amorphous Zr₃₆Hf₂₆Al₂₃Y₁₅ oxide", "nominal_atomic_percent": {"Al": 8.19, "Hf": 9.25, "O": 64.41, "Y": 5.34, "Zr": 12.81}, "how_its_cells_were_made": "The learned potential PET-MAD-S 1.6 cooled 6 melts of about 101 atoms (starting temperature 4100 to 4500 K) at 90 to 99 K/ps, with its pressure corrected to DFT's, to 45% of their starting temperature, and then to 300 K in a few ps. VASP, in r²SCAN+rVV10 without spin, then relaxed each glass's atoms and volume at 0 K. Springs kept the hot anions from pairing. So fast a quench leaves more disorder than a real glass has, and the composition may really crystallise or unmix.", "cell": "Number 3 of 6. One cell's values scatter about the glass's.", "atoms_in_the_cell": {"Al": 8, "Hf": 9, "O": 65, "Y": 6, "Zr": 13}, "structure": {"method": "A learned potential's quench, last relaxed in r²SCAN+rVV10 by our DFT code.", "cubic_cell_side_angstrom": 10.856, "positions_angstrom": {"Al": [[5.97, 5.1, 9.15], [1.65, 4.84, 3.18], [0.47, 2.07, 4.16], [1.48, 10.14, 2.79], [9.52, 4.9, 2.8], [8.69, 10.41, 4.74], [9.56, 0.83, 8.74], [10.82, 7.21, 1.99]], "Hf": [[9.36, 4.03, 8.78], [5.52, 7.87, 6.25], [3.32, 2.39, 5.41], [0.51, 6.06, 6.19], [5.87, 8.11, 9.57], [9.81, 1.31, 1.57], [6.63, 3.27, 1.35], [8.32, 6.28, 0.02], [4.23, 9.83, 0.89]], "O": [[4.97, 2.07, 0.98], [2.66, 2.9, 10.43], [2.57, 1.69, 8.1], [5.86, 6.28, 10.5], [0.25, 0.62, 7.91], [3.93, 8.34, 10.29], [2.55, 4.35, 1.65], [7.44, 7.56, 1.32], [8.81, 10.14, 8.72], [9.99, 3.06, 3.04], [10.22, 0.71, 10.36], [2.66, 10.83, 1.71], [7.95, 7.78, 9.31], [5.41, 4.78, 2.15], [0.32, 2.94, 9.18], [2.35, 9.44, 7.53], [6.37, 6.66, 4.76], [7.96, 9.09, 3.78], [8.19, 2.1, 0.9], [3.84, 6.83, 5.75], [4.73, 9.19, 4.99], [10.2, 2.3, 5.55], [10.39, 4.46, 7.21], [3.89, 8.28, 2.2], [1.03, 8.48, 2.47], [9.51, 6.8, 3.07], [4.39, 4.08, 5.54], [5.39, 6.44, 7.9], [0.47, 5.21, 4.47], [5.72, 1.24, 8.73], [8.25, 4.83, 1.44], [6.17, 9.61, 10.83], [9.52, 6.88, 6.25], [8.74, 0.8, 3.48], [10.08, 5.08, 10.29], [1.58, 1.23, 5.6], [2.11, 3.88, 6.49], [5.44, 9.12, 7.88], [1.98, 6.22, 7.66], [1.18, 9.76, 10.3], [4.6, 4.09, 8.47], [1.88, 3.11, 3.81], [0.42, 0.64, 3.1], [8.56, 2.16, 8.26], [6.73, 2.64, 3.37], [6.18, 3.67, 10.28], [0.3, 5.37, 1.91], [2.19, 6.03, 10.53], [9.88, 9.77, 5.89], [2.21, 9.91, 4.37], [7.77, 5.18, 8.99], [8.34, 4.81, 4.19], [7.49, 8.41, 6.22], [10.69, 8.16, 8.57], [2.8, 6.17, 3.33], [4.84, 1.23, 6.24], [9.23, 10.11, 1.23], [10.03, 7.53, 0.43], [4.07, 1.68, 3.76], [1.24, 7.88, 5.5], [7.52, 0.59, 5.67], [0.75, 2.22, 0.91], [3.55, 0.37, 10.13], [7.12, 3.34, 6.06], [5.67, 10.36, 2.29]], "Y": [[4.01, 10.79, 7.97], [2.95, 2.2, 1.93], [1.98, 7.85, 9.2], [3.93, 6.19, 1.27], [5.59, 0.27, 4.26], [5.97, 4.61, 4.22]], "Zr": [[7.41, 9.42, 1.75], [10.12, 9.37, 10.31], [6.77, 1.76, 7.13], [8.43, 2.66, 4.51], [1.49, 1.13, 9.9], [8.29, 7.13, 4.62], [1.09, 9.92, 6.1], [4.56, 2.44, 9.87], [3.03, 7.98, 4.18], [1.16, 4.36, 0.08], [3.65, 5.25, 7.06], [0.74, 2.56, 7.15], [8.94, 8.43, 7.6]]}}, "density": {"method": "The volume that VASP's r²SCAN+rVV10 gave after the learned potential's quench.", "known_error": "It was 4% from the measured density (root mean square) in 45 oxide glasses and dense films.", "g_per_cm3": 5.95}, "thermal_conductivity": {"method": "Calculated by the harmonic theory of Allen and Feldman, in r²SCAN+rVV10 without spin, by our plane-wave PAW DFT code. That relaxed the cell's atoms again at its volume, to 0.003 eV/Å, and found its force constants by perturbation theory, at 500 eV and Γ. They were interpolated to 4×4×4 wavevectors, with the long-ranged forces of the Born charges. A mode's diffusivity sums its couplings to the others by the heat flux, and we gave that sum's delta function a Gaussian's standard deviation of 1.2 meV, which is four spacings of the lower half of the modes. The modes have Bose–Einstein statistics, and the structure is frozen at every temperature. Anharmonicity, the long free paths of sound waves, any electrons' heat and a film's interfaces are left out.", "known_error": "It usually reads low, and it failed its check on films. For about 55 bulk oxide glasses at room temperature, it gave a median 0.8 of the measured value, and 0.65 to 1.1 for eight in ten. About a quarter of those were measured as diffusivities, which we multiplied by our own heat capacities. For 19 oxide and nitride films the median was 0.8 too, but that range was 0.5 to 1.6, and it predicted the changes between one laboratory's films no better than assuming none. In–Zn and In–Ga–Zn oxides read 0.45 to 0.75, and no oxide of Hf or Zr could be checked. Other temperatures are nearly unchecked, and the cold values can be much lower still, as Si₃N₄'s was at 100 K.", "at_300_k_w_per_m_k": 0.9, "along_x_y_and_z_at_300_k_w_per_m_k": [0.918, 0.911, 0.872], "by_temperature_w_per_m_k": {"100 K": 0.425, "150 K": 0.605, "200 K": 0.737, "250 K": 0.832, "300 K": 0.9, "400 K": 0.986, "500 K": 1.03, "600 K": 1.06}}, "dielectric_response": {"method": "Perturbation theory in r²SCAN+rVV10 by our DFT code, on a shifted 2×2×2 mesh, with the ions' part from the harmonic modes at Γ. One soft mode can dominate that part in a cell.", "known_error": "These weren't themselves checked against measurements. In 356 oxide cells both constants were a median 2% above those of a method in VASP, whose static constant erred by about 25% against measured oxides. That one was 1.6 to 1.8 times too high for five of nine films with much La or Zr, and only 0.4 to 0.6 of the four highest measured constants, those of Nb₂O₅, SrTa₂O₆, LaLuO₃ and a bismuth borate.", "electronic_dielectric_constant": 4.02, "static_dielectric_constant": 18.4, "mean_born_charges_e": {"Al": 2.94, "Hf": 4.89, "O": -2.37, "Y": 3.91, "Zr": 4.84}}, "run_times": ["r²SCAN+rVV10 relaxation, perturbation theory with a field and Allen–Feldman sums in our DFT code (101 atoms): 686 s on 16 vCPUs (AMD EPYC)."]}